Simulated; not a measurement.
{"series": "A free film of polar orthorhombic (Pca2₁) ZrO2 with (010) faces, 6 layers of cations thick, at its crystal's own lattice, with n × (O added as a peroxide) on each face of the cell", "what_changes": "the number n", "about": "These values are gathered from the members' own records, and the series may have further members that aren't given here. A pair of members is compared in the methods that have both. The methods disagree on it if two put it in opposite orders, each by more than any stated margin, and it's otherwise too close to tell if one is within that margin. Signs are counted likewise. A percentage is null where the mean size is within the margin. Agreement between methods doesn't show that they're right.", "quantities": [{"quantity": "the mean surface energy of its two faces, against free O2 at 0 K, in J/m²", "methods_and_checks": ["Single points, in VASP unless another code is named, on r²SCAN+rVV10 structures that the learned potential PET-MAD searched, at 0 K with static nuclei. One-shot HSE06 is HSE06's energy and levels on r²SCAN+rVV10's orbitals, without self-consistency. It hasn't been checked against measurements. A search with twice the effort, from another seed, found a lower form, by over 0.02 J/m², in 3 of 34 films with an ending or moved ions that keep their phase. The largest gain was 0.09 J/m², or 8% of their mean surface energy. The records give the forms so found, but a film with no such start may have missed as much."], "members": [{"member": "n = 1", "note": "The bare film that its change counts from is only metastable, 0.37 J/m² over one that has left the phase, in r²SCAN+rVV10.", "r²SCAN+rVV10": 2.114, "r²SCAN": 1.918, "PBEsol": 1.778, "LDA": 1.916, "one-shot HSE06": 1.906, "HSE06": 1.898}, {"member": "n = 2", "note": "The bare film that its change counts from is only metastable, 0.37 J/m² over one that has left the phase, in r²SCAN+rVV10.", "r²SCAN+rVV10": 2.187, "r²SCAN": 2.063, "PBEsol": 1.752, "LDA": 1.646, "one-shot HSE06": 2.068, "HSE06": 2.054}], "agreement": {"margin": 0.02, "all methods": {"on_each_member's_sign": {"agree": 2, "disagree": 0}, "on_each_pair's_order": {"agree": 0, "disagree": 1}}, "r²SCAN against r²SCAN+rVV10": {"on_each_member's_sign": {"agree": 2, "disagree": 0}, "on_each_pair's_order": {"agree": 1, "disagree": 0}, "mean_difference": -0.16, "mean_absolute_difference_as_percent_of_the_mean_size": 7.4, "mean_absolute_difference_in_changes_between_members_as_percent_of_their_mean_size": 98.6}, "PBEsol against r²SCAN+rVV10": {"on_each_member's_sign": {"agree": 2, "disagree": 0}, "on_each_pair's_order": {"agree": 0, "disagree": 1}, "mean_difference": -0.385, "mean_absolute_difference_as_percent_of_the_mean_size": 17.9, "mean_absolute_difference_in_changes_between_members_as_percent_of_their_mean_size": 135.6}, "LDA against r²SCAN+rVV10": {"on_each_member's_sign": {"agree": 2, "disagree": 0}, "on_each_pair's_order": {"agree": 0, "disagree": 1}, "mean_difference": -0.369, "mean_absolute_difference_as_percent_of_the_mean_size": 17.2, "mean_absolute_difference_in_changes_between_members_as_percent_of_their_mean_size": 469.9}, "one-shot HSE06 against r²SCAN+rVV10": {"on_each_member's_sign": {"agree": 2, "disagree": 0}, "on_each_pair's_order": {"agree": 1, "disagree": 0}, "mean_difference": -0.163, "mean_absolute_difference_as_percent_of_the_mean_size": 7.6, "mean_absolute_difference_in_changes_between_members_as_percent_of_their_mean_size": 121.9}, "HSE06 against r²SCAN+rVV10": {"on_each_member's_sign": {"agree": 2, "disagree": 0}, "on_each_pair's_order": {"agree": 1, "disagree": 0}, "mean_difference": -0.174, "mean_absolute_difference_as_percent_of_the_mean_size": 8.1, "mean_absolute_difference_in_changes_between_members_as_percent_of_their_mean_size": 113.7}}}, {"quantity": "the film's energy over the compound's usual crystal, against free O2 at 0 K, in meV per cation", "methods_and_checks": ["Single points, in VASP unless another code is named, on r²SCAN+rVV10 structures that the learned potential PET-MAD searched, at 0 K with static nuclei. One-shot HSE06 is HSE06's energy and levels on r²SCAN+rVV10's orbitals, without self-consistency. It hasn't been checked against measurements. A search with twice the effort, from another seed, found a lower form, by over 0.02 J/m², in 3 of 34 films with an ending or moved ions that keep their phase. The largest gain was 0.09 J/m², or 8% of their mean surface energy. The records give the forms so found, but a film with no such start may have missed as much."], "members": [{"member": "n = 1", "note": "The bare film that its change counts from is only metastable, 0.37 J/m² over one that has left the phase, in r²SCAN+rVV10.", "r²SCAN+rVV10": 624.4, "r²SCAN": 584.8, "PBEsol": 548.3, "LDA": 574.4, "one-shot HSE06": 594.0, "HSE06": 592.1}, {"member": "n = 2", "note": "The bare film that its change counts from is only metastable, 0.37 J/m² over one that has left the phase, in r²SCAN+rVV10.", "r²SCAN+rVV10": 644.7, "r²SCAN": 625.3, "PBEsol": 540.8, "LDA": 499.3, "one-shot HSE06": 639.2, "HSE06": 635.5}], "agreement": {"margin": 3.0, "all methods": {"on_each_member's_sign": {"agree": 2, "disagree": 0}, "on_each_pair's_order": {"agree": 0, "disagree": 1}}, "r²SCAN against r²SCAN+rVV10": {"on_each_member's_sign": {"agree": 2, "disagree": 0}, "on_each_pair's_order": {"agree": 1, "disagree": 0}, "mean_difference": -29.5, "mean_absolute_difference_as_percent_of_the_mean_size": 4.6, "mean_absolute_difference_in_changes_between_members_as_percent_of_their_mean_size": 99.5}, "PBEsol against r²SCAN+rVV10": {"on_each_member's_sign": {"agree": 2, "disagree": 0}, "on_each_pair's_order": {"agree": 0, "disagree": 1}, "mean_difference": -90.0, "mean_absolute_difference_as_percent_of_the_mean_size": 14.2, "mean_absolute_difference_in_changes_between_members_as_percent_of_their_mean_size": 136.9}, "LDA against r²SCAN+rVV10": {"on_each_member's_sign": {"agree": 2, "disagree": 0}, "on_each_pair's_order": {"agree": 0, "disagree": 1}, "mean_difference": -97.7, "mean_absolute_difference_as_percent_of_the_mean_size": 15.4, "mean_absolute_difference_in_changes_between_members_as_percent_of_their_mean_size": 470.0}, "one-shot HSE06 against r²SCAN+rVV10": {"on_each_member's_sign": {"agree": 2, "disagree": 0}, "on_each_pair's_order": {"agree": 1, "disagree": 0}, "mean_difference": -17.9, "mean_absolute_difference_as_percent_of_the_mean_size": 2.8, "mean_absolute_difference_in_changes_between_members_as_percent_of_their_mean_size": 122.7}, "HSE06 against r²SCAN+rVV10": {"on_each_member's_sign": {"agree": 2, "disagree": 0}, "on_each_pair's_order": {"agree": 1, "disagree": 0}, "mean_difference": -20.8, "mean_absolute_difference_as_percent_of_the_mean_size": 3.3, "mean_absolute_difference_in_changes_between_members_as_percent_of_their_mean_size": 113.8}}}, {"quantity": "the film's gap, in eV", "methods_and_checks": ["Single points, in VASP unless another code is named, on r²SCAN+rVV10 structures that the learned potential PET-MAD searched, at 0 K with static nuclei. One-shot HSE06 is HSE06's energy and levels on r²SCAN+rVV10's orbitals, without self-consistency. The crystals' ionisation energies in HSE06, one-shot or self-consistent, against 9 from photoemission on oxides and GaN: 7% off on average (our mark is 10%), and 3 are too large in size; the changes between them are 71% off (mark 50%), and 24 of 27 go the right way. This missed our marks. A search with twice the effort, from another seed, found a lower form, by over 0.02 J/m², in 3 of 34 films with an ending or moved ions that keep their phase. The largest gain was 0.09 J/m², or 8% of their mean surface energy. The records give the forms so found, but a film with no such start may have missed as much. One-shot gaps are wider than self-consistent ones by 10% in TiO2, 32% in CeO2, and within 5% of them in our other compounds that had both."], "members": [{"member": "n = 1", "note": "The bare film that its change counts from is only metastable, 0.37 J/m² over one that has left the phase, in r²SCAN+rVV10.", "r²SCAN+rVV10": 3.76, "one-shot HSE06": 5.12, "HSE06": 5.0}, {"member": "n = 2", "note": "The bare film that its change counts from is only metastable, 0.37 J/m² over one that has left the phase, in r²SCAN+rVV10.", "r²SCAN+rVV10": 3.08, "one-shot HSE06": 4.33, "HSE06": 4.13}], "agreement": {"margin": 0.05, "all methods": {"on_each_member's_sign": {"agree": 2, "disagree": 0}, "on_each_pair's_order": {"agree": 1, "disagree": 0}}, "one-shot HSE06 against r²SCAN+rVV10": {"on_each_member's_sign": {"agree": 2, "disagree": 0}, "on_each_pair's_order": {"agree": 1, "disagree": 0}, "mean_difference": 1.31, "mean_absolute_difference_as_percent_of_the_mean_size": 38.2, "mean_absolute_difference_in_changes_between_members_as_percent_of_their_mean_size": 16.2}, "HSE06 against r²SCAN+rVV10": {"on_each_member's_sign": {"agree": 2, "disagree": 0}, "on_each_pair's_order": {"agree": 1, "disagree": 0}, "mean_difference": 1.15, "mean_absolute_difference_as_percent_of_the_mean_size": 33.5, "mean_absolute_difference_in_changes_between_members_as_percent_of_their_mean_size": 27.9}}}, {"quantity": "the crystal's ionisation energy through the film's faces, as their mean, in eV", "methods_and_checks": ["Single points, in VASP unless another code is named, on r²SCAN+rVV10 structures that the learned potential PET-MAD searched, at 0 K with static nuclei. One-shot HSE06 is HSE06's energy and levels on r²SCAN+rVV10's orbitals, without self-consistency. The crystals' ionisation energies in HSE06, one-shot or self-consistent, against 9 from photoemission on oxides and GaN: 7% off on average (our mark is 10%), and 3 are too large in size; the changes between them are 71% off (mark 50%), and 24 of 27 go the right way. This missed our marks. A search with twice the effort, from another seed, found a lower form, by over 0.02 J/m², in 3 of 34 films with an ending or moved ions that keep their phase. The largest gain was 0.09 J/m², or 8% of their mean surface energy. The records give the forms so found, but a film with no such start may have missed as much. One-shot gaps are wider than self-consistent ones by 10% in TiO2, 32% in CeO2, and within 5% of them in our other compounds that had both."], "members": [{"member": "n = 1", "note": "The bare film that its change counts from is only metastable, 0.37 J/m² over one that has left the phase, in r²SCAN+rVV10.", "r²SCAN+rVV10": 7.68, "one-shot HSE06": 8.43, "HSE06": 8.45}, {"member": "n = 2", "note": "The bare film that its change counts from is only metastable, 0.37 J/m² over one that has left the phase, in r²SCAN+rVV10.", "r²SCAN+rVV10": 9.31, "one-shot HSE06": 10.06, "HSE06": 10.24}], "agreement": {"margin": 0.05, "all methods": {"on_each_member's_sign": {"agree": 2, "disagree": 0}, "on_each_pair's_order": {"agree": 1, "disagree": 0}}, "one-shot HSE06 against r²SCAN+rVV10": {"on_each_member's_sign": {"agree": 2, "disagree": 0}, "on_each_pair's_order": {"agree": 1, "disagree": 0}, "mean_difference": 0.75, "mean_absolute_difference_as_percent_of_the_mean_size": 8.8, "mean_absolute_difference_in_changes_between_members_as_percent_of_their_mean_size": 0.0}, "HSE06 against r²SCAN+rVV10": {"on_each_member's_sign": {"agree": 2, "disagree": 0}, "on_each_pair's_order": {"agree": 1, "disagree": 0}, "mean_difference": 0.85, "mean_absolute_difference_as_percent_of_the_mean_size": 10.0, "mean_absolute_difference_in_changes_between_members_as_percent_of_their_mean_size": 9.8}}}, {"quantity": "the energy of the change from the bare film, against free O2 at 0 K, in eV for each (O added as a peroxide)", "methods_and_checks": ["Single points, in VASP unless another code is named, on r²SCAN+rVV10 structures that the learned potential PET-MAD searched, at 0 K with static nuclei. One-shot HSE06 is HSE06's energy and levels on r²SCAN+rVV10's orbitals, without self-consistency. It hasn't been checked against measurements. A search with twice the effort, from another seed, found a lower form, by over 0.02 J/m², in 3 of 34 films with an ending or moved ions that keep their phase. The largest gain was 0.09 J/m², or 8% of their mean surface energy. The records give the forms so found, but a film with no such start may have missed as much."], "members": [{"member": "n = 1", "note": "The bare film that its change counts from is only metastable, 0.37 J/m² over one that has left the phase, in r²SCAN+rVV10.", "r²SCAN+rVV10": 0.035, "r²SCAN": 0.092, "PBEsol": 0.116, "LDA": -0.023, "one-shot HSE06": 0.264, "HSE06": 0.256}, {"member": "n = 2", "note": "The bare film that its change counts from is only metastable, 0.37 J/m² over one that has left the phase, in r²SCAN+rVV10.", "r²SCAN+rVV10": 0.078, "r²SCAN": 0.168, "PBEsol": 0.036, "LDA": -0.237, "one-shot HSE06": 0.268, "HSE06": 0.258}], "agreement": {"margin": 0.03, "all methods": {"on_each_member's_sign": {"agree": 0, "disagree": 1, "too_close_to_tell": 1}, "on_each_pair's_order": {"agree": 0, "disagree": 1}}, "r²SCAN against r²SCAN+rVV10": {"on_each_member's_sign": {"agree": 2, "disagree": 0}, "on_each_pair's_order": {"agree": 1, "disagree": 0}, "mean_difference": 0.0735, "mean_absolute_difference_as_percent_of_the_mean_size": 130.1, "mean_absolute_difference_in_changes_between_members_as_percent_of_their_mean_size": 76.7}, "PBEsol against r²SCAN+rVV10": {"on_each_member's_sign": {"agree": 2, "disagree": 0}, "on_each_pair's_order": {"agree": 0, "disagree": 1}, "mean_difference": 0.0195, "mean_absolute_difference_as_percent_of_the_mean_size": 108.8, "mean_absolute_difference_in_changes_between_members_as_percent_of_their_mean_size": 286.0}, "LDA against r²SCAN+rVV10": {"on_each_member's_sign": {"agree": 0, "disagree": 1, "too_close_to_tell": 1}, "on_each_pair's_order": {"agree": 0, "disagree": 1}, "mean_difference": -0.186, "mean_absolute_difference_as_percent_of_the_mean_size": 330.1, "mean_absolute_difference_in_changes_between_members_as_percent_of_their_mean_size": 597.7}, "one-shot HSE06 against r²SCAN+rVV10": {"on_each_member's_sign": {"agree": 2, "disagree": 0}, "on_each_pair's_order": {"agree": 0, "disagree": 0, "too_close_to_tell": 1}, "mean_difference": 0.21, "mean_absolute_difference_as_percent_of_the_mean_size": 370.8, "mean_absolute_difference_in_changes_between_members_as_percent_of_their_mean_size": 90.7}, "HSE06 against r²SCAN+rVV10": {"on_each_member's_sign": {"agree": 2, "disagree": 0}, "on_each_pair's_order": {"agree": 0, "disagree": 0, "too_close_to_tell": 1}, "mean_difference": 0.201, "mean_absolute_difference_as_percent_of_the_mean_size": 354.9, "mean_absolute_difference_in_changes_between_members_as_percent_of_their_mean_size": 95.3}}}, {"quantity": "the mean surface stress, in N/m", "methods_and_checks": ["Single points, in VASP unless another code is named, on r²SCAN+rVV10 structures that the learned potential PET-MAD searched, at 0 K with static nuclei. One-shot HSE06 is HSE06's energy and levels on r²SCAN+rVV10's orbitals, without self-consistency. It hasn't been checked against measurements. A search with twice the effort, from another seed, found a lower form, by over 0.02 J/m², in 3 of 34 films with an ending or moved ions that keep their phase. The largest gain was 0.09 J/m², or 8% of their mean surface energy. The records give the forms so found, but a film with no such start may have missed as much."], "members": [{"member": "n = 1", "note": "The bare film that its change counts from is only metastable, 0.37 J/m² over one that has left the phase, in r²SCAN+rVV10.", "r²SCAN+rVV10": 3.81}, {"member": "n = 2", "note": "The bare film that its change counts from is only metastable, 0.37 J/m² over one that has left the phase, in r²SCAN+rVV10.", "r²SCAN+rVV10": -0.9}]}, {"quantity": "the polar shift in the film's middle, as a percentage of the crystal's", "methods_and_checks": ["Single points, in VASP unless another code is named, on r²SCAN+rVV10 structures that the learned potential PET-MAD searched, at 0 K with static nuclei. One-shot HSE06 is HSE06's energy and levels on r²SCAN+rVV10's orbitals, without self-consistency. It hasn't been checked against measurements. A search with twice the effort, from another seed, found a lower form, by over 0.02 J/m², in 3 of 34 films with an ending or moved ions that keep their phase. The largest gain was 0.09 J/m², or 8% of their mean surface energy. The records give the forms so found, but a film with no such start may have missed as much."], "members": [{"member": "n = 1", "note": "The bare film that its change counts from is only metastable, 0.37 J/m² over one that has left the phase, in r²SCAN+rVV10.", "r²SCAN+rVV10": 94.0}, {"member": "n = 2", "note": "The bare film that its change counts from is only metastable, 0.37 J/m² over one that has left the phase, in r²SCAN+rVV10.", "r²SCAN+rVV10": 101.0}]}]}